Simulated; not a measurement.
{"formula": "C2H10Cl2N2", "space_group": "P2_1/c", "property": "electric field gradients and quadrupole couplings", "method": {"name": "r²SCAN+rVV10", "program": "dft", "known_error": "In our tests on 74 crystals, 83 quadrupole couplings of various elements lay typically 10% from the measured ones, and within 25% four times in five, though small ones can be far off."}, "notes": ["The gradients are for atoms at rest. Vzz is the tensor's principal value of largest size. A coupling is the size of eQVzz/h, for the isotope's tabulated quadrupole moment Q (Stone, IAEA, INDC(NDS)-0833, 2021). A site's number counts its element's sites in the structure's order.", "Our tests had no ²H, and no ¹⁴N in a molecule. Where water or a CH₃, NH₃ or NH₄ group turns, a measured coupling is an average, and can be far smaller.", "The remaining notes are on the crystal's structure and ground state.", "In a crystal of molecules, the gap in r²SCAN+rVV10 was typically 35 to 45% narrower than by G₀W₀ in our tests."], "caution": "Some of these results are doubtful; see the notes after them.", "structure": {"cell": {"a": 4.311, "b": 6.834, "c": 9.914, "beta": 90.92}, "sites": [["C", "4e", 0.1156, 0.0764, 0.0242], ["H", "4e", 0.1064, 0.1489, 0.6166], ["H", "4e", 0.1818, 0.7028, 0.3346], ["H", "4e", 0.195, 0.6893, 0.9887], ["H", "4e", 0.2525, 0.132, 0.9407], ["H", "4e", 0.2689, 0.0174, 0.1029], ["N", "4e", 0.0505, 0.7452, 0.417], ["Cl", "4e", 0.4191, 0.5801, 0.1705]], "relaxed_in": "r²SCAN+rVV10", "starting_structure": "a measured one from the Crystallography Open Database"}, "values": {"sites": {"C": {"Vzz_1e21_V_per_m2": 3.61, "asymmetry": 0.4}, "H1": {"Vzz_1e21_V_per_m2": 2.51, "asymmetry": 0.03, "isotope": "2H", "quadrupole_coupling_size_MHz": 0.173, "highest_NQR_line_MHz": 0.131}, "H2": {"Vzz_1e21_V_per_m2": 2.49, "asymmetry": 0.03, "isotope": "2H", "quadrupole_coupling_size_MHz": 0.172, "highest_NQR_line_MHz": 0.13}, "H3": {"Vzz_1e21_V_per_m2": 2.6, "asymmetry": 0.02, "isotope": "2H", "quadrupole_coupling_size_MHz": 0.179, "highest_NQR_line_MHz": 0.136}, "H4": {"Vzz_1e21_V_per_m2": 2.55, "asymmetry": 0.06, "isotope": "2H", "quadrupole_coupling_size_MHz": 0.176, "highest_NQR_line_MHz": 0.135}, "H5": {"Vzz_1e21_V_per_m2": 2.56, "asymmetry": 0.06, "isotope": "2H", "quadrupole_coupling_size_MHz": 0.177, "highest_NQR_line_MHz": 0.135}, "N": {"Vzz_1e21_V_per_m2": 2.52, "asymmetry": 0.11, "isotope": "14N", "quadrupole_coupling_size_MHz": 1.25, "highest_NQR_line_MHz": 0.969}, "Cl": {"Vzz_1e21_V_per_m2": 1.01, "asymmetry": 0.93, "Vzz_axis": "at 54° to the line to its nearest atom, an H", "isotope": "35Cl", "quadrupole_coupling_size_MHz": 2.0, "highest_NQR_line_MHz": 1.14}}}, "ground_state": {"method": "r²SCAN+rVV10", "program": "dft", "energy_above_hull_meV_per_atom": 80, "magnetic_order": "none"}, "notes_on_the_results": {"notes": ["By Löwdin's projections, Cl's p orbital along the axis of Vzz holds 1.87 electrons, and the two across it 1.91 each on average. These counts move charge from anions to cations, so they compare only between sites with like neighbours, and to about 0.03 electron. In our tests an imbalance of under 0.2 electron followed the gradient poorly.", "Where the asymmetry is near 1, Vzz's sign and axis say little."]}, "run_times": {"this_property": ["r²SCAN+rVV10 single point with electric field gradients (32 atoms, 126 k-points): 8 s on 16 vCPUs (AMD EPYC).", "r²SCAN+rVV10 single point (32 atoms, 126 k-points): 9 s on 16 vCPUs (Intel Xeon).", "Together these used 4.5 vCPU-minutes."]}}